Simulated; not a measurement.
{"formula": "W2MnB2", "space_group": "Immm", "property": "magnetocrystalline anisotropy and orbital moments", "method": {"name": "r²SCAN with spin–orbit coupling, in the projected form, by second variation, summed by tetrahedra", "program": "dft", "known_error": "On 20 ferromagnetic metals in our tests, given their measured structures and orders, it had the measured easy direction for 16 and the anisotropy constant within a factor of two for 10, but another order can reverse its sign. r²SCAN has no unique form for spins that can tilt. On 60 random magnets with small cells, in the DFT code but with smearing, older PAW data and coarser k-meshes, the spin–orbit part in its multicollinear form, which we trust less, differed from the projected form's by a median of 21%, and had the other sign for 6. In the projected form, second variation came within 10% of self-consistent runs for 56 of the 58 of those that had both."}, "notes": ["The anisotropy field is 2K/M, the magnetic hardness is √(K/μ₀M²), and the bound on the energy product is for a coercivity as large as that field.", "With so heavy an element, second variation can be a third off a self-consistent result.", "The anisotropy is for 0 K, and includes the dipolar energy. We haven't tested the orbital moments against measurements.", "The remaining notes are on the crystal's structure and ground state.", "r²SCAN can give a metal moments that are too large, or that the real one lacks, and can choose the wrong order."], "values": {"anisotropy_constant_MJ_per_m3": 1.4, "anisotropy_energy_meV_per_magnetic_atom": 0.46, "easy_axis": "c", "hard_axis": "b", "direction_is_clear_of_the_k_point_error": true, "anisotropy_field_T": 7.8, "magnetic_hardness_parameter": 2.93, "bound_on_the_energy_product_kJ_per_m3": 41, "spin_magnetisation_T": 0.45, "orbital_moments_μB": {"spins along c": {"W": 0.007, "Mn": 0.093}, "spins along a": {"W": 0.002, "Mn": 0.122}}}, "structure": {"cell": {"a": 3.163, "b": 4.692, "c": 7.083}, "sites": [["W", "4i", 0, 0, 0.2957], ["Mn", "2b", 0, 0.5, 0.5], ["B", "4g", 0, 0.3053, 0]], "relaxed_in": "r²SCAN", "starting_structure": "a calculated one from the Alexandria database"}, "ground_state": {"method": "r²SCAN", "program": "dft", "energy_above_hull_meV_per_atom": 50, "magnetic_order": "ferromagnetic"}, "notes_on_the_results": {"notes": ["Spin–orbit coupling is added to the collinear state by second variation. In r²SCAN the spin moments within atomic spheres are Mn 1.99 μB.", "The easiest direction is c. Spins along a cost 0.46 meV per magnetic atom more, and along b, the hardest, 1.88. The barrier between the first two is K = 1.40 MJ/m³, to within about 0.13 from the k-points and how they are summed.", "In meV per magnetic atom, the energy along a less that along c is made of +0.393 from spin–orbit coupling in second variation with smearing, +0.082 from removing the smearing and −0.015 from the dipolar fields between the atoms (without a sample's shape). Half the change in each element's spin–orbit energy is W +0.030, Mn +0.100, B −0.001. That splits what two elements cause together equally between them, and would add up to the first part if second order were exact. Here the shares add up to +0.129, which is far from it, so they are at best a rough guide to which element causes the anisotropy.", "Orbital moments are means over a site's atoms, projected on orthogonalised (Löwdin) atomic orbitals, in second variation, and positive where parallel to the atom's spin.", "The dipolar part is summed over the spin density of the run without spin–orbit coupling. It leaves out each atom's field on itself, taking an atom to be all the points that lie nearest to it.", "In its projected form, r²SCAN sees the spin density only along the direction that is being tested, so a tilt of the spins away from that direction has no exchange field.", "The finest k-mesh has 29,160 points. The directions' energies are summed on it by tetrahedra, which have no smearing but converge more slowly with the k-mesh. The density, the spin and orbital moments and the elements' shares have a Gaussian smearing of 0.1 eV. The PAW data and the cutoff, of 528 eV, are the defaults of the DFT code.", "The remaining notes are on the crystal's structure and ground state.", "The crystal lies 50 meV per atom above another structure of this formula, a measured one (COD 1510759) in space group P4/mbm."]}, "run_times": {"this_property": ["r²SCAN single point (5 atoms, 1,080 k-points, spin-polarised): 16 s on 4 vCPUs (Intel Xeon).", "NumPy and SciPy, dipolar sum over the spin density: 2 s on 4 vCPUs (Intel Xeon).", "r²SCAN single point with force-theorem magnetic anisotropy, continued from the converged state, 2 runs (5 atoms, 1,080 k-points, spin-polarised): 1.8 min (8,640-point k-mesh for the non-self-consistent bands) and 4.3 min (29,160-point k-mesh for the non-self-consistent bands) on 4 vCPUs (Intel Xeon).", "Together these used 26 vCPU-minutes."]}}